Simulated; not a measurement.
{"material": "amorphous As₂₀Sb₂₀Te₆₀", "family": "chalcogenide glasses", "design": {"Ge": 0, "As": 20, "Sb": 20, "Si": 0, "Ga": 0, "chalcogens": {"Te": 100}}, "nominal_atomic_percent": {"As": 20, "Sb": 20, "Te": 60.0}, "method": "One small cell of this glass, which a learned potential quenched from the melt. r²SCAN-D3 in the DFT code relaxed the atoms without spin, in a cell whose volume the potential had set, and HSE06 was run on the result. A gap lies between a cell's highest filled and lowest empty levels at Γ. The gap without tail states leaves about four orbitals per hundred atoms out of each band. The formation energy is from the elements' crystals, with no correction. The quench is many orders of magnitude faster than any real melt's, and the glass has no hydrogen or pores, so a deposited film may be denser or lighter. This composition may crystallise or unmix when it is really melted. In tests r²SCAN-D3 lowered the potential's resting cells by 20 to 75 meV/atom, so the potential's structures are approximate. No glass with Sb and without Ge was compared with measurements. In such selenides this potential has given Sb four Se at 2.72 Å, where measured Ge–Ga–Sb–Se glasses have three at 2.58 Å, so this network may be its artefact.", "check_against_measurements": "None of these values has been checked against measurements.", "atoms_in_the_cell": {"As": 16, "Sb": 16, "Te": 48}, "shows_crystalline_order": false, "formation_energy_ev_per_atom": 0.054, "r2scan_gap_ev": 0.522, "r2scan_gap_without_tail_states_ev": 1.033, "hse06_gap_ev": 0.681, "hse06_gap_without_tail_states_ev": 1.329, "relaxation": {"converged": true, "steps": 27, "energy_change_ev": -3.06, "largest_force_left_ev_per_angstrom": 0.058}, "structure_from_the_learned_potential": {"cubic_cell_side_angstrom": 13.851, "positions_angstrom": {"As": [[10.755, 9.336, 2.982], [7.422, 11.673, 3.29], [9.515, 4.32, 6.496], [8.285, 11.496, 0.951], [5.552, 1.172, 9.822], [5.369, 10.31, 2.922], [11.267, 8.866, 13.522], [5.934, 4.076, 5.27], [5.596, 3.576, 10.398], [8.849, 12.803, 9.606], [0.732, 9.423, 3.258], [12.569, 0.933, 11.959], [6.687, 1.51, 7.642], [12.955, 8.654, 11.724], [1.247, 2.301, 4.425], [8.142, 2.899, 4.958]], "Sb": [[6.871, 6.11, 1.917], [9.341, 9.368, 11.719], [6.27, 13.039, 13.819], [4.547, 7.002, 8.696], [4.69, 11.238, 8.294], [12.053, 5.629, 11.558], [2.462, 2.297, 6.901], [13.395, 0.628, 0.699], [11.486, 1.57, 4.014], [3.732, 9.679, 11.785], [13.21, 11.419, 11.477], [8.786, 2.067, 0.799], [10.9, 0.315, 8.355], [3.585, 6.513, 3.878], [1.646, 4.234, 1.33], [10.466, 7.426, 7.64]], "Te": [[2.556, 5.382, 6.377], [10.888, 2.901, 12.071], [12.823, 3.526, 1.576], [2.456, 9.044, 5.306], [6.352, 6.77, 4.887], [5.135, 3.923, 2.693], [0.194, 5.668, 9.021], [4.41, 7.344, 1.127], [9.851, 10.172, 8.179], [13.789, 0.038, 4.698], [6.658, 0.825, 2.305], [5.257, 7.344, 11.441], [3.954, 11.377, 4.921], [13.302, 2.856, 8.324], [1.101, 8.231, 13.433], [0.255, 11.644, 0.342], [0.108, 6.846, 3.301], [5.882, 11.354, 10.904], [7.467, 9.188, 0.035], [12.351, 11.435, 8.251], [9.315, 4.001, 2.86], [7.595, 4.84, 13.142], [4.072, 11.615, 1.046], [10.493, 12.066, 12.125], [2.165, 13.618, 10.499], [12.545, 10.603, 4.443], [9.291, 2.895, 8.688], [5.245, 3.346, 13.145], [7.249, 12.8, 7.322], [6.398, 9.07, 7.746], [9.619, 6.479, 10.236], [2.343, 1.644, 0.113], [1.38, 5.535, 12.674], [3.141, 1.094, 3.019], [6.67, 5.059, 8.252], [0.936, 2.305, 11.2], [1.594, 13.413, 7.826], [10.55, 13.772, 1.746], [12.165, 3.989, 5.918], [3.188, 4.231, 9.721], [11.255, 6.986, 4.079], [7.818, 0.885, 11.182], [2.435, 9.458, 9.267], [9.924, 13.73, 5.753], [4.825, 1.174, 5.658], [13.16, 8.124, 8.04], [8.59, 9.594, 4.44], [10.843, 6.366, 0.243]]}}, "structure_relaxed_by_dft": {"cubic_cell_side_angstrom": 13.851, "positions_angstrom": {"As": [[10.989, 9.977, 3.106], [7.409, 11.704, 3.695], [9.853, 4.415, 6.55], [8.335, 11.294, 1.467], [5.793, 1.394, 9.409], [5.298, 10.444, 3.349], [10.893, 8.666, 13.503], [6.159, 4.581, 5.65], [5.691, 3.74, 10.219], [8.935, 12.694, 9.452], [0.947, 9.368, 3.403], [12.676, 0.728, 11.868], [7.094, 1.812, 7.376], [12.587, 8.468, 11.682], [1.421, 2.419, 4.312], [8.288, 3.378, 4.93]], "Sb": [[6.228, 6.189, 1.737], [8.915, 9.384, 11.848], [6.735, 13.158, 0.362], [4.876, 7.434, 8.582], [4.794, 11.51, 8.587], [12.032, 5.497, 11.635], [2.561, 1.943, 6.738], [13.223, 0.481, 0.774], [11.152, 1.486, 3.904], [4.156, 9.516, 12.059], [13.009, 11.234, 11.78], [8.82, 2.668, 0.886], [11.336, 13.752, 8.424], [3.403, 6.334, 3.827], [1.364, 4.103, 1.331], [10.097, 7.363, 7.639]], "Te": [[3.026, 4.909, 6.735], [11.021, 2.666, 11.648], [12.501, 3.29, 1.411], [2.416, 8.932, 5.642], [6.093, 7.045, 4.668], [4.645, 3.994, 2.576], [0.042, 5.716, 9.076], [3.64, 7.697, 1.4], [10.231, 9.876, 9.037], [13.766, 0.31, 4.044], [6.934, 1.266, 2.41], [5.767, 7.312, 11.271], [3.69, 11.443, 5.286], [13.286, 3.013, 7.999], [0.894, 8.183, 13.225], [0.179, 11.236, 0.587], [13.733, 6.976, 2.99], [5.766, 11.701, 11.266], [7.151, 9.178, 0.419], [12.678, 11.148, 8.398], [8.98, 4.794, 2.846], [7.287, 4.563, 13.125], [4.382, 11.909, 1.327], [10.269, 11.94, 12.336], [2.111, 13.421, 10.001], [12.938, 10.626, 4.766], [9.416, 2.657, 8.546], [4.995, 3.042, 12.722], [7.351, 12.991, 7.266], [6.647, 9.519, 7.767], [9.637, 6.242, 10.249], [2.246, 1.509, 0.427], [1.447, 5.42, 12.607], [3.023, 0.646, 3.07], [7.043, 5.559, 7.938], [0.945, 1.952, 10.914], [1.116, 13.117, 7.452], [10.583, 13.567, 1.683], [12.335, 3.984, 5.624], [3.268, 4.523, 9.507], [11.068, 7.433, 3.738], [7.946, 0.923, 10.88], [2.69, 9.638, 9.62], [10.506, 13.232, 5.769], [4.838, 0.785, 5.479], [12.935, 7.325, 7.15], [8.932, 9.797, 4.807], [10.3, 6.156, 0.041]]}}, "run_times": ["a learned potential's quench at 0.5 K/ps in LAMMPS, 4 melts to a run, 4 runs (400 atoms): 4,935 to 5,961 s each on 4 vCPUs (AMD EPYC).", "a learned potential's quench of 6 small cells in LAMMPS (80 atoms): 234 s on 4 vCPUs (AMD EPYC).", "r²SCAN-D3 relaxation, 6 runs (80 atoms): 276 to 518 s each on 16 vCPUs (AMD EPYC).", "r²SCAN-D3 single point, 6 runs (80 atoms): 13 to 16 s each on 16 vCPUs (AMD EPYC, Intel Xeon).", "HSE06 single point, 6 runs (80 atoms): 39 to 51 s each on 16 vCPUs (AMD EPYC)."]}